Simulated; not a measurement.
{"what": "The passage of one S atom through graphene with a six-atom hole (one ring) whose 6 rim atoms each carry one H.", "series": ["Non-metal atoms through graphene with a six-atom hole (one ring) whose 6 rim atoms each carry one H (the atom changes)", "S atoms through openings in graphene (the opening changes)", "S atoms through sheets with a six-atom hole (one ring) whose 6 rim atoms each carry one H (the sheet changes)"], "method": "Plane-wave PAW DFT in VASP 6.6.1, with Gaussian smearing of 0.05 eV, and a correction of the energy for the cell's dipole. Structures, and every value that names no other method, are from r²SCAN+rVV10 on a shifted 2×2 k-mesh, at its own lattice constant. Structures, paths and vibrations are on quicker settings (450 eV, coarser grids and softer datasets), and the values under energies are single points at 500 eV. At each minimum and top the next lower total moment was tried too. So was the next higher, if the free guest and the empty sheet have that much, if moments were opposed, or if the gap for turning a spin was under 1.2 eV. Where a low-lying state had two or more unpaired electrons on separate atoms, one start with those opposed was tried as well. The values of HSE06+D3(BJ), rev-vdW-DF2, RPBE+D3(0) are single points at those structures, from r²SCAN+rVV10's lowest spin state and any of another total within 0.4 eV, and not their own minima or saddles. D3 is added by the library dftd3, with no three-body term. Each value under energies includes the change that r²SCAN+rVV10 gave on a shifted 4×4 k-mesh. The periodic cell is neutral, with one guest, and the sheet free-standing, with no substrate or field. Spin is collinear, with no spin–orbit coupling. Energies are static, with no zero-point or thermal terms, except where they say so.", "search": "The learned potential PET-MAD-S 1.6 proposed the structures: it dropped the atom on up to ten spots of each face (or of one, where they're alike) and put it at 16 random places in the sheet, all within 3.4 Å of the defect's middle, and relaxed 5 ways through, of which 1 had its minima relaxed in DFT. The minima and tops given here were then relaxed in r²SCAN+rVV10, with every atom free and the cell fixed, by our own optimiser. A hop's images were roughly relaxed across it, each with a spring to its proposed place, and its saddle was then converged with no spring. A saddle's order was tested only in the guest's own vibrations. The atom was also dropped into the widest channel in r²SCAN+rVV10 itself, and straight over the potential's best landing if that lay within the sheet and no other drop had reached it. The potential disfavours an unbonded atom, so DFT also tried it in the widest straight channel, which promised no lower way. The path is the lowest over all those hops, which may be joined through copies by symmetry. Hops that looked far lower than the highest weren't climbed. No path was tried on which the atom stays behind in place of one of the sheet's, or carries one away, so a lower route may exist.", "lab_check": "This kind missed its only measured barrier: r²SCAN+rVV10 gives 4.2 eV for H through flat graphene, four times the 1.0 eV that one lab infers for it (Sun et al., arXiv:1912.09220), perhaps of another process. H's binding to graphene is within 3% of a value inferred from its lifetime on graphite, and Si's bond in graphene's vacancy within 4% of its imaged length. Six of seven observed sites or moments are right. The exception is H on h-BN, which is seen on B in a thin film, and here rests unbonded. Nothing is checked for the chalcogenides, or for a barrier at a defect.", "known_errors": "The search can miss a lower path or minimum. Two random cases that were searched again, harder and from another seed, gave the same within 1 meV, which is too few to say how often. The cell's size is still untested for atoms. The other functionals are at the main one's lattice constant, so part of their spread is strain. In graphene and h-BN, RPBE gains about 0.8 eV for each Å by which the sheet's bonds lengthen in all, which can be most of a low barrier, and rev-vdW-DF2 a third of that. ", "definitions": "A minimum counts if the guest has pulled none of the sheet's atoms from its place and lies within 4.2 Å of the defect's axis, or else only where no other was found. A landing is the lowest such one that an atom dropped from that side relaxed into, which can lie within the sheet, or any lower one on the paths at over 0.5 Å from the middle on that side, if the way from there has the same top. A barrier is the path's top over that landing, so it leaves out the energy to get away again afterwards. The binding energy is the free atom's and the empty sheet's, less that of the deepest minimum that counts, which needn't lie on the path. A height is over the sheet's middle plane, as that lies about the atom. ", "empty_sheet": {"cell": "C66H6", "lattice_constant_A": 2.456, "faces_are_alike": true, "widest_straight_channel_radius_to_the_nuclei_A": 1.81, "buckling_A": 0.01, "cell_moment_muB": 0, "about": "It was relaxed from the lowest form that an earlier search, in our DFT code, had found from starts near the plain cut. One whose atoms have hopped to other sites could be lower.", "largest_move_as_the_opening_relaxed_A": 0.12}, "free_atom_moment_muB": {"r²SCAN+rVV10": 2.0, "HSE06+D3(BJ)": 2.0, "rev-vdW-DF2": 2.0, "RPBE+D3(0)": 2.0}, "outcome": "A trap lies on the path, out of which the atom has to climb about 1.9 eV in r²SCAN+rVV10, more than the barrier from above.", "energies": {"barrier_from_above_eV": {"r²SCAN+rVV10": 1.21, "HSE06+D3(BJ)": 1.39, "rev-vdW-DF2": 1.13, "RPBE+D3(0)": 1.1}, "binding_energy_eV": {"r²SCAN+rVV10": 1.47, "HSE06+D3(BJ)": 1.47, "rev-vdW-DF2": 1.69, "RPBE+D3(0)": 1.51}, "top_over_the_free_atom_eV": {"r²SCAN+rVV10": -0.26, "HSE06+D3(BJ)": -0.07, "rev-vdW-DF2": -0.56, "RPBE+D3(0)": -0.41}, "deepest_minimum_over_an_adatom_on_the_perfect_sheet_eV": {"r²SCAN+rVV10": -0.9, "HSE06+D3(BJ)": -0.93, "rev-vdW-DF2": -0.85, "RPBE+D3(0)": -0.9}, "top_over_an_adatom_on_the_perfect_sheet_eV": {"r²SCAN+rVV10": 0.31, "HSE06+D3(BJ)": 0.46, "rev-vdW-DF2": 0.28, "RPBE+D3(0)": 0.2}}, "agreement": {"barrier_from_above": "The 4 functionals span 0.29 eV (24% of r²SCAN+rVV10's value), and agree on the sign.", "binding_energy": "The 4 functionals span 0.22 eV (15% of r²SCAN+rVV10's value), and agree on the sign.", "top_over_the_free_atom": "The 4 functionals span 0.49 eV (188% of r²SCAN+rVV10's value), and agree on the sign."}, "the_guest's_vibrations_per_cm": {"about": "Harmonic, and negative where imaginary. The sheet is held still, so the top's lowest, which is taken as the one along the path, can be real. Those under about 100, or 200 for H, are within the noise.", "at_the_landing_from_above": [190, 221, 402], "at_the_top": [153, 210, 393]}, "what_zero_point_energy_would_add_to_the_barrier_eV": -0.01, "landing_from_above": {"height_A": 1.91, "nearest_neighbours_A": {"C": [1.83, 1.91]}, "moment_in_the_guest's_paw_sphere_muB": 0.0, "guest_bader_charge_e": -0.08, "largest_move_of_a_sheet_atom_A": 0.58, "cell_moment_muB": 0}, "top_of_the_path": {"height_A": 1.08, "nearest_neighbours_A": {"C": [1.82]}, "moment_in_the_guest's_paw_sphere_muB": 0.0, "guest_bader_charge_e": -0.31, "largest_move_of_a_sheet_atom_A": 2.38, "cell_moment_muB": 0, "energy_of_deforming_the_sheet_alone_eV": 3.62}, "held_in_the_widest_channel": {"about": "In r²SCAN+rVV10 on the quicker settings, with the atom held at the height at which that is narrowest, and all else roughly relaxed on a spring. It needn't be a minimum or a saddle.", "over_the_free_atom_eV": 1.26}, "lower_minimum_with_an_atom_of_the_sheet_out_of_its_place": {"under_the_deepest_that_counts_on_the_quicker_settings_eV": 0.68, "height_A": 1.4, "from_the_axis_A": 1.47, "nearest_neighbours_A": {"H": [1.34], "C": [1.78]}, "sheet_bonds_opened": ["C–H from 1.08 to 2.32 Å"]}, "path": {"about": "From above to below, in r²SCAN+rVV10 on the quicker settings and the coarser mesh. Energies count from the landing from above, and the images' include the smearing's entropy. Images are only roughly relaxed, on springs, and can lie a few per cent over a saddle. Of two humps in a hop that mirror each other only one was climbed.", "steps": [{"minimum_eV": 0.0, "height_A": 1.91, "nearest_neighbours_A": {"C": [1.83, 1.91]}}, {"hop": "it gave no reliable top, but its images lie well under the highest hop's", "highest_image_eV": 0.57}, {"minimum_eV": 0.23, "height_A": 0.86, "nearest_neighbours_A": {"C": [1.9, 1.9]}}, {"hop": "climbed", "top_eV": 0.52, "images_height_A": [0.86, 1.21, 1.39, 1.69, 1.85], "images_eV": [0.23, 0.32, 0.52, 0.25, 0.21], "images_cell_moment_muB": [0.0, 0.0, 0.0, 0.0, 0.0]}, {"minimum_eV": 0.21, "height_A": 1.85, "nearest_neighbours_A": {"C": [1.84]}}, {"hop": "it gave no reliable top, but its images lie well under the highest hop's", "highest_image_eV": 0.37}, {"minimum_eV": -0.68, "height_A": 1.4, "nearest_neighbours_A": {"H": [1.34], "C": [1.78]}}, {"hop": "climbed", "top_eV": 1.21, "images_height_A": [1.4, 1.52, 1.58, 1.54, 1.29, 1.04, 1.08, 0.51, 0.04], "images_eV": [-0.68, -0.43, -0.63, -0.66, -0.67, -0.46, 1.21, 0.61, 0.5], "images_cell_moment_muB": [0.0, 0.0, 0.0, 0.0, 0.0, 0.0, 0.0, 0.0, 0.0], "its_dips_relaxed": [{"minimum_eV": -0.68, "height_A": 1.4, "nearest_neighbours_A": {"H": [1.34], "C": [1.78]}}]}, {"minimum_eV": 0.5, "height_A": 0.04, "nearest_neighbours_A": {"C": [1.89, 1.89]}}, {"hop": "a copy of another by symmetry", "top_eV": 1.21, "images_height_A": [-0.04, -0.51, -1.08, -1.04, -1.29, -1.54, -1.58, -1.52, -1.4], "images_eV": [0.5, 0.61, 1.21, -0.46, -0.67, -0.66, -0.63, -0.43, -0.68], "images_cell_moment_muB": [0.0, 0.0, 0.0, 0.0, 0.0, 0.0, 0.0, 0.0, 0.0], "its_dips_relaxed": [{"minimum_eV": -0.68, "height_A": -1.4, "nearest_neighbours_A": {"H": [1.34], "C": [1.78]}}]}, {"minimum_eV": -0.68, "height_A": -1.4, "nearest_neighbours_A": {"H": [1.34], "C": [1.78]}}, {"hop": "it gave no reliable top, but its images lie well under the highest hop's", "highest_image_eV": 0.37}, {"minimum_eV": 0.21, "height_A": -1.85, "nearest_neighbours_A": {"C": [1.84]}}, {"hop": "a copy of another by symmetry", "top_eV": 0.52, "images_height_A": [-1.85, -1.69, -1.39, -1.21, -0.86], "images_eV": [0.21, 0.25, 0.52, 0.32, 0.23], "images_cell_moment_muB": [0.0, 0.0, 0.0, 0.0, 0.0]}, {"minimum_eV": 0.23, "height_A": -0.86, "nearest_neighbours_A": {"C": [1.9, 1.9]}}, {"hop": "it gave no reliable top, but its images lie well under the highest hop's", "highest_image_eV": 0.57}, {"minimum_eV": 0.0, "height_A": -1.91, "nearest_neighbours_A": {"C": [1.83, 1.91]}}], "crosses_this_far_from_the_axis_A": 1.2}, "structures": {"about": "Cartesian positions in Å, from r²SCAN+rVV10, of the guest and then of 24 of the sheet's atoms about its way.", "cell": [[14.737, 0.0, 0.0], [-7.368, 12.762, 0.0], [0.0, 0.0, 14.0]], "empty": ["C -1.22 3.56 0.00", "C 0.00 2.89 0.00", "C 2.47 -2.83 0.00", "C 2.50 -1.45 0.00", "C 2.50 1.45 0.00", "C 3.69 0.72 0.00", "C 1.22 3.56 0.00", "C 2.47 2.83 0.00", "C 3.69 -0.72 0.00", "C -3.69 0.72 0.00", "C -2.47 -2.83 0.00", "C -1.22 -3.56 0.00", "C -3.69 -0.72 0.00", "C -2.50 -1.45 0.00", "C -2.50 1.45 0.00", "C -2.47 2.83 0.00", "C 0.00 -2.89 0.00", "C 1.22 -3.56 0.00", "H -1.57 -0.91 0.00", "H -1.57 0.91 0.00", "H 0.00 1.81 0.00", "H 1.57 0.91 0.00", "H 1.57 -0.91 0.00", "H 0.00 -1.81 0.00"], "landing_from_above": ["S 2.94 0.99 2.28", "C -1.21 3.55 0.04", "C 0.00 2.90 0.20", "C 2.47 -2.84 -0.04", "C 2.51 -1.45 0.15", "C 2.44 1.45 0.57", "C 3.71 0.69 0.56", "C 1.23 3.57 0.16", "C 2.46 2.88 0.28", "C 3.69 -0.75 0.22", "C -3.69 0.72 -0.09", "C -2.47 -2.83 -0.18", "C -1.22 -3.56 -0.17", "C -3.69 -0.72 -0.13", "C -2.50 -1.45 -0.18", "C -2.50 1.45 -0.07", "C -2.47 2.83 -0.02", "C 0.00 -2.89 -0.18", "C 1.22 -3.56 -0.11", "H -1.57 -0.91 -0.20", "H -1.56 0.91 -0.12", "H -0.01 1.84 0.38", "H 1.58 0.91 0.22", "H 1.58 -0.93 0.31", "H 0.01 -1.82 -0.23"], "top_of_the_path": ["S 1.14 0.29 1.25", "C -1.24 3.55 0.07", "C -0.04 2.89 0.19", "C 2.44 -2.83 -0.17", "C 2.46 -1.43 -0.27", "C 2.54 1.37 0.80", "C 3.70 0.67 0.14", "C 1.20 3.54 0.24", "C 2.42 2.82 0.35", "C 3.68 -0.71 -0.10", "C -3.70 0.72 -0.04", "C -2.49 -2.84 -0.09", "C -1.24 -3.56 -0.12", "C -3.70 -0.73 -0.07", "C -2.52 -1.45 -0.08", "C -2.52 1.44 0.01", "C -2.49 2.83 0.01", "C -0.02 -2.89 -0.15", "C 1.20 -3.56 -0.17", "H -1.58 -0.91 -0.07", "H -1.58 0.91 0.05", "H -0.02 1.81 0.28", "H 2.99 1.54 1.81", "H 1.64 -0.93 -0.74", "H 0.00 -1.81 -0.12"]}, "run_times": ["r²SCAN+rVV10 relaxations of the perfect sheet's unit in VASP, at eight lattice constants (2 atoms): 292 s on 8 vCPUs (AMD EPYC).", "r²SCAN+rVV10 relaxation in VASP, with any trials of other spin states, 10 runs (72 to 73 atoms): 612 to 20,036 s each on 16 vCPUs (AMD EPYC, Intel Xeon).", "a search for resting places and paths, by the learned potential PET-MAD-S 1.6 (73 atoms): 1,493 s on 8 vCPUs (AMD EPYC).", "r²SCAN+rVV10 relaxation of one image across its path, in VASP, 23 runs (73 atoms): 760 to 7,117 s each on 16 vCPUs (AMD EPYC, Intel Xeon).", "r²SCAN+rVV10 search for a saddle in VASP, which didn't settle, 2 runs (73 atoms): 3,304 to 23,613 s each on 16 vCPUs (Intel Xeon).", "r²SCAN+rVV10 search for a saddle in VASP, with the guest's vibrations and any trials of other spin states there, 3 runs (73 atoms): 3,555 to 6,535 s each on 16 vCPUs (AMD EPYC, Intel Xeon).", "single points in VASP, with any trials of other spin states, by r²SCAN+rVV10, rev-vdW-DF2, RPBE+D3(0), 3 runs (72 to 73 atoms): 2,180 to 8,595 s each on 16 vCPUs (AMD EPYC, Intel Xeon).", "single points in VASP, with any trials of other spin states, by r²SCAN+rVV10, HSE06+D3(BJ), 3 runs (72 to 73 atoms): 1,112 to 4,118 s each on 32 vCPUs (AMD EPYC, Intel Xeon).", "single points in VASP, with any trials of other spin states, by r²SCAN+rVV10 (72 atoms): 2,345 s on 16 vCPUs (Intel Xeon).", "the guest's vibrations by finite differences, in r²SCAN+rVV10, in VASP (73 atoms): 855 s on 16 vCPUs (AMD EPYC).", "single points in VASP, with any trials of other spin states, by r²SCAN+rVV10, rev-vdW-DF2, RPBE+D3(0) (1 atoms): 603 s on 8 vCPUs (AMD EPYC).", "single points in VASP, with any trials of other spin states, by r²SCAN+rVV10, HSE06+D3(BJ) (1 atoms): 312 s on 8 vCPUs (AMD EPYC).", "single points in VASP, with any trials of other spin states, by r²SCAN+rVV10 (1 atoms): 139 s on 8 vCPUs (AMD EPYC)."]}